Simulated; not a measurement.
{"formula": "Rb2Ca2BiAs", "space_group": "P4mm", "property": "refractive index and optical absorption", "method": {"name": "r²SCAN+rVV10 by independent particles, moved to HSE06's gap, without excitons, local fields, phonons or spin–orbit coupling", "program": "dft", "known_error": "In our tests on 54 crystals with direct gaps over 1.2 eV, it missed the refractive index measured below the gap by 3% on average, while Abbe numbers were about a quarter too high, and absorption near the edge was often only half the measured."}, "notes": ["If p, d or f levels of Bi form a band edge, spin–orbit coupling mixes them, which can shrink the spread between polarisations.", "The onsets share the error of HSE06's gap. In our tests on 56 compounds of Tl, Pb or Bi, HSE06 without spin–orbit coupling missed the measured gap by 0.5 eV on average, and was usually too wide.", "The remaining notes are on the crystal's structure and ground state.", "Without spin–orbit coupling, the gap in r²SCAN+rVV10 of a compound of Pb, Bi or Po can be far wider than the real one, as it is in PbTe and Bi₂Te₃.", "With spin–orbit coupling a gap in r²SCAN+rVV10 is usually too narrow, so it needn't be nearer the real one than the gap without."], "caution": "Some of these results are doubtful; see the notes after them.", "structure": {"cell": {"a": 5.258, "c": 8.273}, "sites": [["Rb", "1a", 0, 0, 0], ["Rb", "1b", 0.5, 0.5, 0.2625], ["Ca", "2c", 0.5, 0, 0.6516], ["Bi", "1a", 0, 0, 0.4351], ["As", "1b", 0.5, 0.5, 0.8214]], "relaxed_in": "r²SCAN+rVV10", "starting_structure": "a calculated one from the Open Quantum Materials Database"}, "values": {"refractive_index_at_long_wavelengths": 2.5, "electronic_permittivity": 6.25, "refractive_index_at_589_nm": 3.02, "refractive_index_at_589_nm_by_polarisation": {"across c": 2.98, "along c": 3.08}, "birefringence_at_long_wavelengths": 0.015, "birefringence_at_589_nm": 0.1, "abbe_number": null, "onset_of_direct_absorption_at_1_per_μm_eV": 1.77, "onset_above_band_gap_eV": 0.11, "onset_of_direct_absorption_at_10_per_μm_eV": 2.52, "direct_absorption_at_589_nm_per_μm": 2.1, "efficiency_of_an_ideal_solar_cell_0.5_μm_thick_by_direct_absorption_percent": 24.8}, "ground_state": {"method": "r²SCAN+rVV10", "program": "dft", "energy_above_hull_meV_per_atom": 14, "magnetic_order": "none"}, "notes_on_the_results": {"notes": ["Every transition is moved up by 0.14 eV, which makes the least direct gap 1.68 eV, as in HSE06. That is also its band gap, to within 0.02 eV.", "The transition across r²SCAN+rVV10's least direct gap, at Γ, is allowed: its Kane energy 2|p|²/m is 2.44 eV, as a mean over polarisations (3.7 across c and 0.00 along c). That is summed over the 2 transitions within about 0.03 eV of the lowest.", "Some polarisation reaches 1 per μm at 1.72 eV, and at 2.20 eV all of them do, a spread of 0.48 eV. By axis, it is first reached at 1.72 eV across c and 2.20 eV along c.", "Up to 9 eV, the mean ε₂, smoothed by 0.1 eV, has peaks of 12 at 3.5 eV, 9.7 at 4.2 eV and 2.2 at 8.3 eV.", "Light of 589 nm lies above the direct gap, so the index there is the real part of a complex one, which we haven't tested and which can change fast with the wavelength. The mean index rises by 0.4865 from 656 to 486 nm, for an Abbe number of 4.2, which doesn't count, since the crystal absorbs at or near those wavelengths.", "Sunlight (AM1.5G) offers 23.8 mA/cm² above the band gap of 1.66 eV, of which a film 500 nm thick on a mirror, with no reflection at its front, absorbs 19.9. With only the radiative loss of a perfect absorber with that gap, a film's efficiency would be 24.8%.", "Spin–orbit coupling, which is left out, narrows the least direct gap by 0.47 eV, and may move the onsets by as much. The absorption at 589 nm could then be much stronger. A solar cell's efficiency could be far from this one."]}, "run_times": {"this_property": ["HSE06 single point with band energies (6 atoms, 75 k-points, bands at 5 k-points): 17 s on 16 vCPUs (Intel Xeon).", "r²SCAN+rVV10 single point with independent-particle optics (6 atoms, 72 k-points, 83 bands, k·p interpolation between the k-points): 89 s on 4 vCPUs (Intel Xeon).", "r²SCAN+rVV10 single point with independent-particle optics (6 atoms, 72 k-points, 1 k-point for the optics, 24 empty bands): 52 s on 4 vCPUs (Intel Xeon).", "Together these used 14 vCPU-minutes."]}}